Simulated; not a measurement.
{"material": "amorphous Hf₅₅Y₄₅ oxide", "family": "amorphous high-κ oxides", "design": {"base": "Hf", "second": "Y", "second_percent": 45, "third": null, "third_percent": 0, "fourth": null, "fourth_percent": 0, "nitrogen": 0}, "nominal_atomic_percent": {"Hf": 19.82, "O": 63.96, "Y": 16.22}, "method": "One cell of this glass, which learned potentials quenched from the melt and DFT then relaxed. One cell's values scatter about the glass's. Springs kept the hot anions from pairing. So fast a quench leaves more disorder than a real glass has, and the composition may really crystallise or unmix. VASP then calculated the cells in r²SCAN+rVV10 at one k-point, without spin. A cell counts as relaxed if no force is over 0.15 eV/Å. A learned potential proposes how the ions follow a strain or a field, and directions in which it slides are pinned. That can leave one cell's modulus a fifth too high. The moduli are Voigt's averages, an upper bound. Neighbours are counted within 1.32 times the cation's usual distance to its three nearest anions, and their means are over the cations. The mean bond length averages each kind of bond's median. The formation energy is from the elements' crystals and molecules, whose runs had their own cutoff and k-meshes, with no correction. The electrons' responses are plain r²SCAN's. The spectrum is of independent electrons on a finer mesh, with the empty bands raised by HSE06's shift. Tauc's line is fitted where α is 30,000 to 200,000 per cm, and no gap is given where it ends well below the cells' lowest transitions. The index is at 633 nm, from ε∞ in a finite field, with that spectrum's dispersion.", "check_against_measurements": {"summary": "Against measurements on dense films and bulk glasses of oxides and oxynitrides, this method's mean error, and its root-mean-square error in a change, were: density 1% low and 5% (45 cases); Young's modulus 18% low and 21% (29 cases); index 1% high and 3% (34 cases); dielectric constant κ 3% low and 37% (76 cases); Tauc gap 13% low and 23% (31 cases, and 1 with no value). Over amorphous materials of all sorts, they were 1% high and 2% for 50 bond lengths, and 1% high and 13% for 53 coordination numbers. No formation energy or thermal conductivity was compared.", "properties": {"density": {"bar": "met", "least_change_taken_as_resolved": "12%"}, "Young's modulus": {"bar": "missed, with an error in a change of 21% (23% among films), against a bar of 11% and 64% for predicting no change", "least_change_taken_as_resolved": "26%"}, "refractive index": {"bar": "missed, with an error in a change of 4.1% among films, against a bar of 3.5% and 19% for predicting no change", "least_change_taken_as_resolved": "7%"}, "dielectric constant κ": {"bar": "missed, with an error in a change of 37% (45% among films), against a bar of 15% and 90% for predicting no change", "least_change_taken_as_resolved": "57%"}, "Tauc gap": {"bar": "missed, with an error in a change of 23%, against a bar of 9% and 39% for predicting no change", "least_change_taken_as_resolved": "26%"}, "mean bond length": {"bar": "missed, with an error in a change of 2.7% among films, against a bar of 2% and 22% for predicting no change", "least_change_taken_as_resolved": "4%"}, "mean coordination number": {"bar": "missed, with an error in a change of 13% (15% among films), against a bar of 10% and 69% for predicting no change", "least_change_taken_as_resolved": "17%"}}}, "atoms_in_the_cell": {"Hf": 20, "O": 64, "Y": 16}, "density_g_per_cm3": 7.623, "youngs_modulus_gpa": 130.07, "mean_coordination": 6.472, "mean_bond_length_angstrom": 2.199, "formation_energy_ev_per_atom": -3.813, "static_dielectric_constant": 19.154, "refractive_index": 2.044, "tauc_gap_ev": 5.493, "bulk_modulus_gpa": 110.718, "shear_modulus_gpa": 49.866, "electronic_dielectric_constant": 4.06, "hse06_gap_between_levels_at_gamma_ev": 5.541, "failures": [], "structure_from_the_learned_potential": {"cubic_cell_side_angstrom": 10.964, "positions_angstrom": {"Hf": [[3.588, 2.777, 10.719], [1.613, 4.214, 2.874], [5.909, 3.472, 7.547], [10.085, 6.907, 3.41], [9.245, 9.982, 4.246], [2.747, 4.317, 6.014], [7.962, 5.594, 9.287], [1.611, 7.298, 5.487], [6.136, 9.901, 4.141], [0.24, 4.569, 10.14], [3.155, 10.353, 6.031], [7.361, 5.169, 4.374], [9.187, 7.666, 6.978], [2.015, 7.192, 8.579], [6.176, 3.945, 1.345], [4.903, 6.177, 10.004], [1.814, 6.725, 0.965], [0.939, 1.273, 1.118], [5.518, 0.501, 8.692], [7.364, 8.93, 9.685]], "O": [[2.916, 3.38, 4.184], [5.977, 5.583, 2.64], [8.518, 7.286, 10.531], [2.43, 2.835, 1.538], [9.502, 5.916, 8.002], [9.179, 0.928, 5.372], [3.836, 0.152, 7.726], [7.285, 3.404, 3.03], [10.765, 10.915, 3.317], [9.81, 9.573, 6.24], [4.042, 7.28, 8.36], [7.666, 0.069, 3.205], [10.235, 0.854, 8.366], [2.673, 0.193, 1.769], [10.651, 3.547, 8.492], [7.781, 3.695, 8.415], [5.835, 7.838, 10.593], [2.338, 8.714, 6.863], [5.348, 0.786, 4.296], [5.096, 2.418, 9.335], [9.276, 9.175, 8.761], [2.188, 1.166, 10.295], [10.677, 2.508, 0.139], [0.511, 6.579, 10.081], [7.95, 9.555, 0.551], [9.239, 4.56, 10.589], [6.751, 5.404, 0.047], [2.832, 5.773, 2.386], [4.445, 4.515, 0.255], [0.232, 7.656, 7.228], [2.394, 0.295, 4.374], [5.1, 10.744, 10.55], [5.71, 8.621, 2.689], [2.089, 3.723, 9.731], [2.707, 8.353, 4.191], [9.054, 6.49, 5.296], [1.656, 5.682, 7.151], [3.88, 3.386, 7.213], [7.548, 0.47, 9.583], [2.922, 6.42, 10.311], [7.74, 2.563, 0.64], [2.737, 8.432, 1.299], [3.37, 6.116, 5.332], [0.658, 5.585, 4.345], [7.516, 9.473, 5.496], [1.031, 3.158, 6.18], [0.128, 8.348, 4.429], [6.369, 9.694, 8.041], [7.451, 7.381, 8.088], [5.088, 2.167, 1.357], [0.371, 10.409, 0.668], [1.399, 0.437, 6.712], [8.718, 8.35, 3.083], [8.85, 3.812, 5.084], [5.877, 5.357, 8.447], [8.692, 5.65, 2.624], [0.184, 2.659, 2.908], [4.787, 9.259, 5.517], [0.482, 4.963, 1.308], [6.192, 6.676, 5.067], [0.157, 7.685, 1.767], [1.469, 8.955, 9.517], [6.254, 3.897, 5.607], [6.619, 1.51, 7.093]], "Y": [[5.598, 7.731, 6.892], [0.372, 9.874, 7.806], [1.269, 2.071, 8.261], [4.429, 6.972, 3.584], [0.397, 1.408, 4.886], [7.255, 7.387, 1.503], [8.958, 2.31, 9.612], [3.733, 1.588, 3.109], [10.309, 8.628, 10.81], [1.486, 9.527, 2.848], [7.356, 2.029, 4.771], [6.871, 0.509, 0.881], [8.356, 10.935, 7.303], [10.297, 4.61, 6.448], [3.007, 10.044, 10.818], [9.374, 3.656, 1.781]]}}, "structure_relaxed_by_dft": {"cubic_cell_side_angstrom": 10.944, "positions_angstrom": {"Hf": [[3.572, 2.766, 10.703], [1.618, 4.214, 2.866], [5.9, 3.461, 7.541], [10.058, 6.899, 3.419], [9.257, 9.964, 4.243], [2.744, 4.311, 6.009], [7.938, 5.582, 9.273], [1.597, 7.289, 5.478], [6.149, 9.866, 4.132], [0.232, 4.567, 10.113], [3.158, 10.331, 6.007], [7.346, 5.157, 4.363], [9.163, 7.659, 6.987], [1.995, 7.178, 8.566], [6.162, 3.927, 1.332], [4.878, 6.164, 9.987], [1.805, 6.714, 0.961], [0.919, 1.28, 1.153], [5.514, 0.5, 8.679], [7.336, 8.91, 9.666]], "O": [[2.912, 3.369, 4.184], [5.964, 5.563, 2.641], [8.49, 7.269, 10.505], [2.429, 2.833, 1.536], [9.493, 5.916, 8.011], [9.171, 0.919, 5.35], [3.833, 0.13, 7.719], [7.272, 3.396, 3.019], [10.752, 10.913, 3.283], [9.812, 9.556, 6.224], [4.024, 7.27, 8.358], [7.655, 0.069, 3.197], [10.221, 0.85, 8.348], [2.656, 0.206, 1.756], [10.624, 3.533, 8.47], [7.78, 3.694, 8.379], [5.81, 7.826, 10.573], [2.338, 8.699, 6.845], [5.339, 0.77, 4.303], [5.099, 2.419, 9.321], [9.246, 9.141, 8.719], [2.196, 1.169, 10.266], [10.664, 2.512, 0.128], [0.495, 6.585, 10.071], [7.97, 9.528, 0.544], [9.213, 4.548, 10.57], [6.732, 5.395, 0.048], [2.829, 5.77, 2.388], [4.434, 4.503, 0.253], [0.235, 7.642, 7.214], [2.386, 0.291, 4.353], [5.104, 10.714, 10.537], [5.707, 8.601, 2.674], [2.082, 3.726, 9.714], [2.694, 8.338, 4.184], [9.041, 6.476, 5.296], [1.646, 5.673, 7.14], [3.866, 3.37, 7.214], [7.536, 0.444, 9.559], [2.899, 6.381, 10.286], [7.716, 2.557, 0.632], [2.733, 8.419, 1.283], [3.365, 6.111, 5.334], [0.653, 5.582, 4.322], [7.52, 9.457, 5.5], [1.03, 3.163, 6.171], [0.118, 8.357, 4.417], [6.351, 9.67, 8.013], [7.425, 7.353, 8.078], [5.072, 2.152, 1.347], [0.361, 10.396, 0.661], [1.411, 0.443, 6.688], [8.684, 8.336, 3.091], [8.838, 3.798, 5.057], [5.852, 5.338, 8.431], [8.68, 5.648, 2.61], [0.189, 2.647, 2.886], [4.781, 9.222, 5.486], [0.493, 4.947, 1.294], [6.194, 6.671, 5.057], [0.153, 7.671, 1.775], [1.465, 8.949, 9.496], [6.243, 3.895, 5.599], [6.604, 1.504, 7.082]], "Y": [[5.573, 7.714, 6.883], [0.378, 9.863, 7.79], [1.275, 2.063, 8.255], [4.421, 6.963, 3.585], [0.406, 1.42, 4.88], [7.245, 7.362, 1.501], [8.941, 2.303, 9.59], [3.733, 1.581, 3.109], [10.271, 8.623, 10.801], [1.486, 9.509, 2.832], [7.339, 2.02, 4.759], [6.865, 0.496, 0.894], [8.341, 10.911, 7.288], [10.264, 4.597, 6.452], [2.998, 10.038, 10.781], [9.355, 3.658, 1.781]]}}, "run_times": ["melt and quench on the learned potential PET-MAD-S 1.6 (with VASP's single points, to correct its pressure), 6 runs (97 to 100 atoms): 3,590 to 10,285 s each on 4 vCPUs (AMD EPYC, Intel Xeon).", "r²SCAN+rVV10 relaxation in VASP, 6 runs (97 to 100 atoms): 322 to 1,553 s each on 16 vCPUs (AMD EPYC).", "r²SCAN response to a field in VASP, 4 runs (97 to 100 atoms): 1,778 to 2,303 s each on 16 vCPUs (AMD EPYC).", "r²SCAN+rVV10 force constants in VASP, 4 runs (97 to 100 atoms): 570 to 921 s each on 16 vCPUs (AMD EPYC, Intel Xeon).", "r²SCAN+rVV10 elastic constants in VASP, 6 runs (97 to 100 atoms): 1,120 to 1,999 s each on 16 vCPUs (AMD EPYC, Intel Xeon).", "HSE06 levels in VASP, 4 runs (97 to 100 atoms): 174 to 496 s each on 16 vCPUs (AMD EPYC, Intel Xeon).", "r²SCAN optical spectrum in VASP, 4 runs (97 to 100 atoms): 530 to 1,240 s each on 16 vCPUs (AMD EPYC, Intel Xeon)."]}